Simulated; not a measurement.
{"formula": "AuGaSb", "space_group": "P-1", "property": "Mössbauer parameters", "of": {"nucleus": "121Sb"}, "method": {"name": "r²SCAN", "program": "dft", "known_error": "In our tests its isomer shifts missed 16 measured ones by 0.5 mm/s on average, and its quadrupole couplings missed 83 measured ones of various elements, three of them Sb's, by 10% in the median."}, "notes": ["The parameters are for atoms at rest. Velocities are for the γ ray of 37.13 keV. The coupling is eQVzz, for the ground level's tabulated quadrupole moment Q of −543 mb (Stone, IAEA, INDC(NDS)-0833, 2021).", "The isomer shift is against InSb, from the density at the nucleus by a straight line that is fitted to the measured shifts of 16 sites. In our tests that line put InSb itself at +0.47 mm/s, and not at zero. How well it ranks similar crystals hasn't been tested.", "Spin–orbit coupling is left out, which can move the gradients at and beside Au and Sb. In our tests it moved some heavy elements' by next to nothing, and Bi's in Bi₂Se₃ by over half.", "Where the asymmetry is near 1, the signs and Vzz's axis say little."], "caution": "The crystal's structure or ground state is in some doubt; see the notes after the results.", "structure": {"cell": {"a": 4.056, "b": 5.251, "c": 6.584, "alpha": 85.39, "beta": 76.92, "gamma": 89.44}, "sites": [["Au", "2i", 0.171, 0.4777, 0.2879], ["Ga", "2i", 0.3867, 0.774, 0.5427], ["Sb", "2i", 0.2715, 0.2108, 0.9419]], "relaxed_in": "r²SCAN", "starting_structure": "a calculated one from the Alexandria database"}, "values": {"sites": {"Sb": {"isomer_shift_mm_per_s": -2.1, "quadrupole_coupling_mm_per_s": 3.32, "Vzz_1e21_V_per_m2": -7.56, "asymmetry": 0.88, "Vzz_axis": "at 23° to its shortest bond (to Au)"}}}, "ground_state": {"method": "r²SCAN", "program": "dft", "energy_above_hull_meV_per_atom": 121, "magnetic_order": "none"}, "notes_on_the_results": {"notes": ["By Löwdin's projections, Sb's valence shell holds 1.77 s and 3.28 p electrons, of which the p orbital along the axis of Vzz holds 1.14 electrons, and the two across it 1.07 each on average. These counts move charge from anions to cations, so they compare only between sites with like neighbours, and to about 0.03 electron. In our tests an imbalance of under 0.2 electron followed the gradient poorly. In a few test crystals an s electron was worth about −19 mm/s of shift, and a p electron +1.", "The remaining notes are on the crystal's structure and ground state.", "Another structure of this formula, one built by analogy with a form of AuTlSb, in space group Pna2_1, lies 27 meV per atom below the crystal."]}, "run_times": {"this_property": ["r²SCAN single point with electric field gradients, 2 runs (6 atoms): 36 s (1,456 k-points) and 39 s (2,992 k-points) on 16 vCPUs.", "r²SCAN single point (6 atoms, 650 k-points): 28 s on 16 vCPUs (Intel Xeon).", "Together these used 27 vCPU-minutes."]}}